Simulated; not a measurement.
{"formula": "Bi2CdS4", "space_group": "C2/m", "property": "effective masses", "method": {"name": "r²SCAN+rVV10 without spin–orbit coupling or phonons, as the bare bands' conductivity masses, averaged over each edge's carriers at 300 K", "program": "The DFT code and BoltzTraP2 26.3.1", "known_error": "Without spin–orbit coupling, masses in compounds of Tl, Pb, Bi, Po or At can be far off, and in our tests on two lead chalcogenides were about four times the measured ones or more."}, "notes": ["A carrier's mass is the harmonic mean over directions.", "The distance to the next band is the least at one k-point, among the states within 0.1 eV of the edge.", "Spin–orbit coupling on its heavy atoms can change the masses markedly.", "Coordinates of k are in the reciprocal axes of the conventional cell.", "The remaining notes are on the crystal's structure and ground state.", "Without spin–orbit coupling, the gap in r²SCAN+rVV10 of a compound of Pb, Bi or Po can be far wider than the real one, as it is in PbTe and Bi₂Te₃.", "With spin–orbit coupling a gap in r²SCAN+rVV10 is usually too narrow, so it needn't be nearer the real one than the gap without."], "values": {"electron_mass_mₑ": 0.31, "electron_masses_by_direction_mₑ": {"along b": 0.18, "at 2° from c": 0.32, "at 2° from the normal to the bc plane": 0.85}, "electron_density_of_states_mass_mₑ": 0.55, "effective_density_of_conduction_states_at_300_K_per_cm3": 1e+19, "conduction_bottom_at": "near k = (0.67, 0, 0)", "distance_to_the_next_conduction_band_eV": 0.13, "hole_mass_mₑ": 0.99, "hole_masses_by_direction_mₑ": {"along b": 0.55, "at 12° from a": 1.1, "at 12° from the normal to the ab plane": 3.0}, "hole_density_of_states_mass_mₑ": 2.6, "effective_density_of_valence_states_at_300_K_per_cm3": 1e+20, "valence_top_at": "near k = (0.01, 0.19, 0.01)", "distance_to_the_next_valence_band_eV": 0.05}, "structure": {"cell": {"a": 13.032, "b": 3.976, "c": 14.695, "beta": 116.31}, "sites": [["Bi", "4i", 0.2157, 0, 0.3683], ["Bi", "4i", 0.3485, 0, 0.1414], ["Cd", "2a", 0, 0, 0], ["Cd", "2c", 0, 0, 0.5], ["S", "4i", 0.0054, 0, 0.1762], ["S", "4i", 0.1761, 0, 0.6828], ["S", "4i", 0.3348, 0, 0.9573], ["S", "4i", 0.3933, 0, 0.5565]], "relaxed_in": "r²SCAN+rVV10", "starting_structure": "a calculated one from the Open Quantum Materials Database"}, "ground_state": {"method": "r²SCAN+rVV10", "program": "dft", "energy_above_hull_meV_per_atom": 0, "magnetic_order": "none"}, "run_times": {"this_property": ["r²SCAN+rVV10 single point with band energies, 5 runs (14 atoms, 36 k-points): from 8 s (bands at 250 k-points) to 27 s (bands at 320 k-points) on 16 vCPUs, summing to 94 s.", "r²SCAN+rVV10 single point with band energies (14 atoms, 36 k-points, bands at 2 k-points): 11 s on 4 vCPUs (Intel Xeon).", "BoltzTraP2, band interpolation and Boltzmann transport (14 atoms, 5 bands, 557 irreducible k-points): 6 s on 4 vCPUs (Intel Xeon).", "Together these used 26 vCPU-minutes."]}}